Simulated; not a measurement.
{"material": "amorphous Si₅₇Ca₂₇Ge₁₆ oxide", "family": "silicate glasses and oxynitrides", "design": {"base": "Si", "second": "Ca", "second_percent": 27, "third": "Ge", "third_percent": 16, "fourth": null, "fourth_percent": 0, "nitrogen": 0}, "nominal_atomic_percent": {"Ca": 9.89, "Ge": 5.86, "O": 63.37, "Si": 20.88}, "method": "The learned potential PET-MAD-S 1.6 cooled 6 melts of about 101 atoms (starting temperature 3700 to 4300 K) at 82 to 95 K/ps, with its pressure corrected to DFT's, to 45% of their starting temperature, and then to 300 K in a few ps. r²SCAN+rVV10 then relaxed each glass's atoms and volume at 0 K. Springs kept the hot anions from pairing. So fast a quench leaves more disorder than a real glass has, and the composition may really crystallise or unmix. VASP then calculated the cells in r²SCAN+rVV10 at one k-point, without spin. A cell counts as relaxed if no force is over 0.15 eV/Å. A learned potential proposes how the ions follow a strain or a field, and directions in which it slides are pinned. That can leave one cell's modulus a fifth too high. The moduli are Voigt's averages, an upper bound. Neighbours are counted within 1.32 times the cation's usual distance to its three nearest anions, and their means are over the cations. The mean bond length averages each kind of bond's median. The formation energy is from the elements' crystals and molecules, whose runs had their own cutoff and k-meshes, with no correction. The electrons' responses are plain r²SCAN's. The spectrum is of independent electrons on a finer mesh, with the empty bands raised by HSE06's shift. Tauc's line is fitted where α is 30,000 to 200,000 per cm, and no gap is given where it ends well below the cells' lowest transitions. The index is at 633 nm, from ε∞ in a finite field, with that spectrum's dispersion.", "check_against_measurements": {"summary": "Against measurements on dense films and bulk glasses of oxides and oxynitrides, this method's mean error, and its root-mean-square error in a change, were: density 1% low and 5% (45 cases); Young's modulus 18% low and 21% (29 cases); index 1% high and 3% (34 cases); dielectric constant κ 3% low and 37% (76 cases); Tauc gap 13% low and 23% (31 cases, and 1 with no value). Over amorphous materials of all sorts, they were 1% high and 2% for 50 bond lengths, and 1% high and 13% for 53 coordination numbers. No formation energy or thermal conductivity was compared.", "properties": {"density": {"bar": "met", "least_change_taken_as_resolved": "12%"}, "Young's modulus": {"bar": "missed, with an error in a change of 21% (23% among films), against a bar of 11% and 64% for predicting no change", "least_change_taken_as_resolved": "26%"}, "refractive index": {"bar": "missed, with an error in a change of 4.1% among films, against a bar of 3.5% and 19% for predicting no change", "least_change_taken_as_resolved": "7%"}, "dielectric constant κ": {"bar": "missed, with an error in a change of 37% (45% among films), against a bar of 15% and 90% for predicting no change", "least_change_taken_as_resolved": "45%"}, "Tauc gap": {"bar": "missed, with an error in a change of 23%, against a bar of 9% and 39% for predicting no change", "least_change_taken_as_resolved": "26%"}, "mean bond length": {"bar": "missed, with an error in a change of 2.7% among films, against a bar of 2% and 22% for predicting no change", "least_change_taken_as_resolved": "4%"}, "mean coordination number": {"bar": "missed, with an error in a change of 13% (15% among films), against a bar of 10% and 69% for predicting no change", "least_change_taken_as_resolved": "17%"}}}, "density_g_per_cm3": {"mean": 2.871, "standard_error": 0.026, "cells": 6}, "youngs_modulus_gpa": {"mean": 63.997, "standard_error": 1.834, "cells": 6}, "refractive_index": {"mean": 1.593, "standard_error": 0.006, "cells": 4}, "static_dielectric_constant": {"mean": 6.607, "standard_error": 0.14, "cells": 4}, "tauc_gap_ev": {"mean": 5.788, "standard_error": 0.105, "cells": 4}, "mean_coordination": {"mean": 4.644, "standard_error": 0.033, "cells": 6}, "mean_bond_length_angstrom": {"mean": 1.93, "standard_error": 0.007, "cells": 6}, "formation_energy_ev_per_atom": {"mean": -2.857, "standard_error": 0.006, "cells": 6}, "reuss_lower_bound_on_youngs_modulus_gpa": 53.146, "neighbours": {"Ca": {"O": {"number": 6.167, "median_distance_angstrom": 2.411}}, "Ge": {"O": {"number": 4.278, "median_distance_angstrom": 1.77}}, "O": {"Ca": {"number": 0.964, "median_distance_angstrom": 2.411}, "Ge": {"number": 0.401, "median_distance_angstrom": 1.77}, "Si": {"number": 1.32, "median_distance_angstrom": 1.628}}, "Si": {"O": {"number": 4.024, "median_distance_angstrom": 1.628}}}, "spectrum": {"note": "Near and below the gap it includes the defect states that so fast a quench leaves.", "photon_energy_ev": [4.8, 5.3, 5.8, 6.3, 6.8, 7.3, 7.8, 8.3, 8.8], "epsilon_2": [0.0, 0.007, 0.055, 0.097, 0.205, 0.356, 0.574, 0.843, 1.16]}, "notes_on_the_results": {"remarks": ["HSE06's highest filled and lowest empty levels at Γ, which may be a defect's, lie 5.19, 5.27, 5.18, 5.07 eV apart in the cells. It puts the six levels on each side of the gap 1.27 eV further apart, on average, than r²SCAN does.", "Tauc's line is fitted to the cells' mean r²SCAN spectrum of independent electrons, raised by that much, where α is 30,000 to 200,000 cm⁻¹. α first reaches 10,000 cm⁻¹ at 6.00 eV and 100,000 cm⁻¹ at 7.65 eV.", "The cells' own indices are 1.612, 1.591, 1.585, 1.585, and those cells' mean density is 2.861 g/cm³."]}, "run_times": ["melt and quench on the learned potential PET-MAD-S 1.6 (with VASP's single points, to correct its pressure), 6 runs (101 atoms): 4,548 to 9,800 s each on 4 vCPUs (AMD EPYC, Intel Xeon).", "r²SCAN+rVV10 relaxation in VASP, 6 runs (101 atoms): 623 to 1,255 s each on 16 vCPUs (AMD EPYC, Intel Xeon).", "r²SCAN response to a field in VASP, 4 runs (101 atoms): 2,033 to 2,480 s each on 16 vCPUs (AMD EPYC).", "r²SCAN response to a field in VASP (again, by damped steps, as the Born charges had missed their sum rule), 3 runs (101 atoms): 1,984 to 3,430 s each on 16 vCPUs (AMD EPYC).", "r²SCAN+rVV10 force constants in VASP, 4 runs (101 atoms): 878 to 1,350 s each on 16 vCPUs (AMD EPYC, Intel Xeon).", "r²SCAN+rVV10 elastic constants in VASP, 6 runs (101 atoms): 1,693 to 2,226 s each on 16 vCPUs (AMD EPYC, Intel Xeon).", "HSE06 levels in VASP, 4 runs (101 atoms): 174 to 277 s each on 16 vCPUs (AMD EPYC, Intel Xeon).", "r²SCAN optical spectrum in VASP, 4 runs (101 atoms): 584 to 1,038 s each on 16 vCPUs (AMD EPYC, Intel Xeon)."]}